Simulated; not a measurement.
{"formula": "FeV2Se4", "space_group": "Cm", "property": "infrared spectrum", "method": {"name": "r²SCAN+U (U = 2.5 eV on Fe and 1 eV on V), from the harmonic vibrations at Γ and the Born charges, with those charges from Berry phases, and with the electronic permittivity in HSE06", "program": "dft", "known_error": "In our tests of r²SCAN on 200 measured infrared and Raman lines of 41 crystals, half of the frequencies were within 1.6% and nine in ten within 7%, soft ones worst, but no intensity was compared with a measurement; none of those tests was on a magnet or was in r²SCAN+U."}, "notes": ["By symmetry, the optical modes are 18A, seen in both Raman and infrared spectra.", "Only a few kinds of bond are examined in naming a mode's motion, so it may also stretch others.", "The lines are at their harmonic, transverse frequencies. Stability away from Γ wasn't calculated. Intensities are areas, averaged over directions and for a mole of the formula as it's written. A relative one has the largest as 100. Only the main shares of the kinetic energy are given.", "The remaining notes are on the crystal's structure and ground state.", "r²SCAN's large moments can open a gap in a chalcogenide or pnictide of Fe, Co or Ni that is really a metal, as FeSe is, though a real gap may also be over twice as wide.", "r²SCAN can choose the wrong magnetic order, or give one to a crystal that really has none."], "structure": {"cell": {"a": 13.192, "b": 3.611, "c": 6.336, "beta": 116.96}, "sites": [["Fe", "2a", 0, 0, 0], ["V", "2a", 0.2584, 0, 0.3253], ["V", "2a", 0.516, 0, 0.6212], ["Se", "2a", 0.1473, 0, 0.8687], ["Se", "2a", 0.3701, 0, 0.7665], ["Se", "2a", 0.6212, 0, 0.3417], ["Se", "2a", 0.8952, 0, 0.3003]], "relaxed_in": "r²SCAN", "starting_structure": "a calculated one from the Materials Project"}, "values": {"infrared_active_lines": 18, "strongest_line_cm-1": 227, "its_intensity_km_per_mol": 586, "total_intensity_km_per_mol": 1926, "highest_polar_longitudinal_frequency_cm-1": 284, "lines": [{"frequency_cm-1": 77, "symmetry": "A", "relative_intensity": 7, "raman_active": true, "kinetic_energy": "Se 54%, Fe 38%"}, {"frequency_cm-1": 104, "symmetry": "A", "relative_intensity": 4, "raman_active": true, "kinetic_energy": "Se 72%, V 20%"}, {"frequency_cm-1": 109, "symmetry": "A", "relative_intensity": 3, "raman_active": true, "kinetic_energy": "Se 50%, Fe 41%"}, {"frequency_cm-1": 121, "symmetry": "A", "relative_intensity": 3, "raman_active": true, "kinetic_energy": "Se 78%, V 16%"}, {"frequency_cm-1": 127, "symmetry": "A", "relative_intensity": 0, "raman_active": true, "kinetic_energy": "Se 74%"}, {"frequency_cm-1": 140, "symmetry": "A", "relative_intensity": 3, "raman_active": true, "kinetic_energy": "Se 87%"}, {"frequency_cm-1": 155, "symmetry": "A", "relative_intensity": 5, "raman_active": true, "kinetic_energy": "Se 69%, Fe 25%"}, {"frequency_cm-1": 162, "symmetry": "A", "relative_intensity": 58, "raman_active": true, "kinetic_energy": "Se 65%, V 34%"}, {"frequency_cm-1": 178, "symmetry": "A", "relative_intensity": 13, "raman_active": true, "kinetic_energy": "V 42%, Se 41%, Fe 17%"}, {"frequency_cm-1": 184, "symmetry": "A", "relative_intensity": 1, "raman_active": true, "kinetic_energy": "Se 80%"}, {"frequency_cm-1": 189, "symmetry": "A", "relative_intensity": 15, "raman_active": true, "kinetic_energy": "Se 51%, V 39%", "motion": "stretches V–Se"}, {"frequency_cm-1": 201, "symmetry": "A", "relative_intensity": 41, "raman_active": true, "kinetic_energy": "Se 43%, Fe 37%, V 20%", "motion": "stretches Fe–Se"}, {"frequency_cm-1": 212, "symmetry": "A", "relative_intensity": 7, "raman_active": true, "kinetic_energy": "Se 64%, V 23%"}, {"frequency_cm-1": 227, "symmetry": "A", "relative_intensity": 100, "raman_active": true, "kinetic_energy": "Se 49%, V 48%", "motion": "stretches V–Se"}, {"frequency_cm-1": 234, "symmetry": "A", "relative_intensity": 8, "raman_active": true, "kinetic_energy": "V 45%, Se 42%", "motion": "stretches V–Se"}, {"frequency_cm-1": 244, "symmetry": "A", "relative_intensity": 23, "raman_active": true, "kinetic_energy": "V 61%, Se 30%", "motion": "stretches V–Se"}, {"frequency_cm-1": 261, "symmetry": "A", "relative_intensity": 36, "raman_active": true, "kinetic_energy": "V 69%, Se 28%", "motion": "stretches V–Se"}, {"frequency_cm-1": 279, "symmetry": "A", "relative_intensity": 3, "raman_active": true, "kinetic_energy": "V 69%, Se 23%", "motion": "stretches V–Se"}]}, "ground_state": {"method": "r²SCAN", "program": "dft", "energy_above_hull_meV_per_atom": 25, "magnetic_order": "ferrimagnetic"}, "notes_on_the_results": {"notes": ["In r²SCAN the gap is under 0.3 eV, so the crystal was relaxed again in r²SCAN+U, with a U of 2.5 eV on Fe and 1 eV on V. These results are for that crystal, and the structure that is given is the one from which it began. The new cell is 4.0% larger, with the space group P1, and its gap on the k-mesh is 0.35 eV. Any axes, sites and symmetries in these results are that group's. In our tests HSE06's electronic permittivity was 5% below the measured one in MnO, and 7 to 25% below PBEsol+U's in four oxides.", "The Born charges, as means over directions and each element's atoms, are 1.73 for Fe, 2.52 for V and −1.69 for Se. A line's dipole needn't follow from the mean Born charges, since their principal values run from 0.79 to 3.36 for Fe, from 0.55 to 6.29 for V and from −2.81 to 0.02 for Se."]}, "run_times": {"this_property": ["r²SCAN+U single point, 17 runs (7 atoms, spin-polarised): from 14 s (45 k-points, light settings) to 35 s (72 k-points) on 4 vCPUs (AMD EPYC), summing to 6.2 min.", "r²SCAN+U single point, 2 runs (7 atoms, spin-polarised): 34 s (300 k-points) and 38 s (360 k-points) on 16 vCPUs (AMD EPYC).", "r²SCAN+U search for the lowest filling of the orbitals, 3 runs (7 atoms, spin-polarised, light settings): from 26 s (24 k-points) to 76 s (30 k-points) on 4 vCPUs (AMD EPYC), summing to 2.9 min.", "r²SCAN+U relaxation, 2 runs (7 atoms, spin-polarised): 18 s (144 k-points, 2 steps) and 66 s (288 k-points, 7 steps) on 16 vCPUs (AMD EPYC).", "r²SCAN+U single point with band energies, 3 runs (7 atoms, 300 k-points, spin-polarised): from 24 s (bands at 76 k-points) to 43 s (bands at 484 k-points) on 16 vCPUs (AMD EPYC), summing to 94 s.", "r²SCAN+U finite-difference Γ-point phonons with their ground state (7 atoms, 300 k-points, spin-polarised): 14 min on 16 vCPUs (AMD EPYC).", "r²SCAN+U single point with Berry-phase polarisation, 43 runs (7 atoms, 360 k-points, spin-polarised): 26 to 50 s each on 16 vCPUs, summing to 28 min.", "HSE06 single point (7 atoms, 60 k-points, spin-polarised): 5.8 min on 16 vCPUs (AMD EPYC).", "HSE06 DFPT permittivity and Born charges with their ground state (7 atoms, 60 k-points, 360-point k-mesh for the field's response in a reduced basis, 768-point k-mesh for the sum of the electric susceptibility, 16-point k-mesh for the exact exchange in that response, spin-polarised): 76 min on 32 vCPUs (AMD EPYC).", "Together these used 55 vCPU-hours."]}}